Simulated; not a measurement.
{"formula": "BiScTe3", "space_group": "R3m", "property": "dielectric response", "method": {"name": "r²SCAN perturbation theory for the field, and r²SCAN+rVV10 finite displacements for the vibrations, at 0 K", "program": "dft", "known_error": "In our tests of r²SCAN on salts of Pb or Bi, without spin–orbit coupling, the static permittivity was typically 17% from the measured one and up to 68% (12 crystals), and the electronic permittivity was typically 26% too low where it was over 10 (6 crystals)."}, "notes": ["r²SCAN can greatly overstate the polar distortion of a salt of Pb or Bi, and the frequencies and the static permittivity may then be well off.", "The indices and the reflectance, at normal incidence, hold well below the gap and above the vibrations, and the polarisability is by Clausius and Mossotti's relation. A single permittivity is a mean over directions, and the single index and the reflectance follow from the mean electronic permittivity. The principal indices are listed lowest first, and the birefringence is their spread.", "Tensors have x along a and y in the plane of a and b, and a Born tensor is that of the atom at its site's listed position, with a row for each direction of the field. An element's sites are numbered in the structure's order.", "The listed frequencies are harmonic, at Γ and transverse, with each degenerate set given once. Stability away from Γ wasn't calculated.", "The static permittivity is for a cell that keeps its shape, so it leaves out any part from a piezoelectric strain.", "The remaining notes are on the crystal's structure and ground state.", "Without spin–orbit coupling, the gap in r²SCAN+rVV10 of a compound of Pb, Bi or Po can be far wider than the real one, as it is in PbTe and Bi₂Te₃.", "With spin–orbit coupling a gap in r²SCAN+rVV10 is usually too narrow, so it needn't be nearer the real one than the gap without."], "caution": "Some of these results are doubtful; see the notes after them.", "structure": {"cell": {"a": 4.248, "c": 30.965}, "sites": [["Bi", "3a", 0, 0, 0], ["Sc", "3a", 0, 0, 0.2038], ["Te", "3a", 0, 0, 0.3895], ["Te", "3a", 0, 0, 0.5946], ["Te", "3a", 0, 0, 0.8221]], "relaxed_in": "r²SCAN+rVV10", "starting_structure": "a calculated one, made by putting other elements into a structure from the Materials Project or the Crystallography Open Database and relaxing it with the learned potential PET-OMat"}, "values": {"static_permittivity": 34.3, "electronic_permittivity": 14.9, "ionic_permittivity": 19.4, "refractive_index": 3.86, "principal_refractive_indices": [3.494, 4.026, 4.026], "birefringence": 0.531, "reflectance_below_the_gap": 0.346, "electronic_polarisability_Å3_per_formula_unit": 31.7, "static_permittivity_tensor": [[42.8, 0, 0], [0, 42.8, 0], [0, 0, 17.2]], "electronic_permittivity_tensor": [[16.2, 0, 0], [0, 16.2, 0], [0, 0, 12.2]], "born_charges_e": [{"site": "Bi", "mean": 4.45, "tensor": [[5.59, 0, 0], [0, 5.59, 0], [0, 0, 2.17]]}, {"site": "Sc", "mean": 3.9, "tensor": [[4.72, 0, 0], [0, 4.72, 0], [0, 0, 2.27]]}, {"site": "Te1", "mean": -1.71, "tensor": [[-2.91, 0, 0], [0, -2.91, 0], [0, 0, 0.69]]}, {"site": "Te2", "mean": -3.72, "tensor": [[-4.18, 0, 0], [0, -4.18, 0], [0, 0, -2.81]]}, {"site": "Te3", "mean": -2.92, "tensor": [[-3.22, 0, 0], [0, -3.22, 0], [0, 0, -2.31]]}], "infrared_active_frequencies_cm-1": [41, 67, 86, 112, 120, 160, 178, 234], "permittivity_that_each_adds": [7.44, 1.23, 4.54, 1.99, 0.1, 0.03, 3.74, 0.31], "other_optical_frequencies_cm-1": [], "highest_polar_longitudinal_frequency_cm-1": 243}, "ground_state": {"method": "r²SCAN+rVV10", "program": "dft", "energy_above_hull_meV_per_atom": 23, "magnetic_order": "none"}, "notes_on_the_results": {"notes": ["The least direct gap is only 1.24 eV in r²SCAN, whose gaps are usually too narrow, and spin–orbit coupling is left out, so the electronic permittivity and the figures that follow from it may be far off.", "Of the 19.4 that the ions add to the mean permittivity, 7.44 comes from the vibration at 41 cm⁻¹ (kinetic energy 53% Te and 38% Bi), 4.54 from that at 86 cm⁻¹ (90% Te) and 3.74 from that at 178 cm⁻¹ (81% Sc and 19% Te). The polar vibrations' mean frequency, weighted by what each adds and taken over inverse squares, is 59 cm⁻¹.", "The lowest optical vibration's kinetic energy is 53% Te and 38% Bi, and the highest one's 87% Sc and 12% Te.", "Spin–orbit coupling closes the gap in r²SCAN+rVV10, so these values, which leave it out, may be far off."]}, "run_times": {"this_property": ["r²SCAN+rVV10 finite-difference Γ-point phonons with their ground state (5 atoms, 169 k-points): 25 s on 16 vCPUs (AMD EPYC).", "r²SCAN DFPT permittivity and Born charges with their ground state (5 atoms, 169 k-points, further k-points of its own for the field's response): 39 s on 16 vCPUs (AMD EPYC).", "Together these used 17 vCPU-minutes."]}}